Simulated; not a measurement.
{"formula": "Na6O(PO4)Br", "space_group": "F-43m", "property": "Bader charges", "method": {"name": "r²SCAN, with Bader's analysis of the density", "program": "our DFT code", "known_error": "In our tests on over 100 crystals, our DFT code's and VASP's mean charges of an element differed by 0.01 e in the median, and by about 0.3 e at most, in perchlorates, where our DFT code's match a calculation with all the electrons."}, "notes": ["A Bader charge is not an oxidation state: in a salt it's usually smaller, and in an alloy it also counts how the atoms share the space.", "Our own script averages the atoms' charges, and gives any maximum of the density on a bond between two like atoms of a non-metal or metalloid to those atoms.", "The remaining notes are on the crystal's structure and ground state.", "The gap in r²SCAN is typically 20 to 30% too narrow, by our tests."], "structure": {"cell": {"a": 9.378}, "sites": [["Na", "24f", 0.2359, 0, 0], ["P", "4c", 0.25, 0.25, 0.25], ["O", "4a", 0, 0, 0], ["O", "16e", 0.3456, 0.3456, 0.3456], ["Br", "4d", 0.75, 0.75, 0.75]], "relaxed_in": "r²SCAN", "starting_structure": "a calculated one, made by putting other elements into a structure from the Materials Project or the Crystallography Open Database and relaxing it with the learned potential PET-OMat"}, "values": {"mean_charges_e": {"Na": 0.86, "P": 3.84, "O": -1.63, "Br": -0.9}, "mean_basin_volumes_Å3": {"Na": 9.5, "P": 2.9, "O": 19.7, "Br": 46.4}}, "ground_state": {"method": "r²SCAN", "program": "our DFT code", "energy_above_hull_meV_per_atom": 18, "magnetic_order": "none"}, "run_times": {"this_property": ["Our DFT code, r²SCAN single point with Bader charges (13 atoms, 6×6×6 k-mesh): 13 s on 4 vCPUs (Intel Xeon)."]}}